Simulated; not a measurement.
{"formula": "ScIrAu2", "space_group": "P4/mmm", "property": "orbital make-up of the electronic states", "method": {"name": "r²SCAN, with Löwdin's projections of the states", "program": "our DFT code", "known_error": "In our tests on 61 crystals, our DFT code and VASP agreed within 0.05 eV on a centre and 1 point on a share nine times in ten, but another choice of orbitals often changes a share by 10 to 60% of itself, and typically moves a centre by 0.1 eV, or by 0.3 for an early metal's d and 0.7 for a metal's p."}, "notes": ["Our DFT code projects the states on free atoms' orbitals, made orthogonal by Löwdin's method, and our own script averages over energy, so counts and shares are approximate.", "A shell's centre is the mean energy of the middle 80% of its filled states, over all its element's atoms, and its marks are the means around their 10% and 90% points. Its count includes its share of the bonds, so a formally empty shell has one too.", "Energies are from the Fermi level, and states are counted down to −12 eV, or −17 for Sc 3d. A shell may have gaps between its marks, so its centre is a mean and needn't be a level. Weight in a distant band can pull a mark far out, and the centre too.", "Densities of states are of both spins, and are converged to about 5%, except beside narrow peaks and in dips. Those at the Fermi level are averaged over about 0.1 eV, so beside a steep edge they take in its tail.", "The d shell of Sc is wide enough to take in part of the neighbours' states, so its weight in the filled states and at the Fermi level can be too high.", "These states are calculated without spin–orbit coupling, which would split Au 5d and Ir 5d."], "caution": "Some of these results are doubtful; see the notes after them.", "structure": {"cell": {"a": 3.974, "c": 4.205}, "sites": [["Sc", "1a", 0, 0, 0], ["Ir", "1c", 0.5, 0.5, 0], ["Au", "2e", 0, 0.5, 0.5]], "relaxed_in": "r²SCAN", "starting_structure": "a calculated one from the Alexandria database"}, "values": {"filled_shells": {"Sc 3d": {"electrons_per_atom": 1.9, "centre_eV": -3.33, "lower_mark_eV": -6.6, "upper_mark_eV": -1.0}, "Ir 5d": {"electrons_per_atom": 8.3, "centre_eV": -2.46, "lower_mark_eV": -5.5, "upper_mark_eV": -1.1}, "Au 5d": {"electrons_per_atom": 9.6, "centre_eV": -5.33, "lower_mark_eV": -6.8, "upper_mark_eV": -3.0}}, "states_at_the_fermi_level_per_eV_per_atom": 0.17, "mean_states_per_eV_per_atom_in_ranges_from_the_fermi_level": {"−1.5 to 0 eV": 0.52, "−0.3 to 0 eV": 0.18, "0 to 0.3 eV": 0.16, "0 to 1.5 eV": 0.55}, "shares_at_the_fermi_level_percent": {"Au 5d": 19, "Ir 5d": 13, "Sc 3d": 12, "the rest": 56}, "states_at_the_fermi_level_per_eV_per_atom_of_its_element": {"Sc 3d": 0.081, "Ir 5d": 0.084, "Au 5d": 0.062}}, "ground_state": {"method": "r²SCAN", "program": "our DFT code", "energy_above_hull_meV_per_atom": 77, "magnetic_order": "none"}, "notes_on_the_results": {"notes": ["Within 1.5 eV of the Fermi level the density of states, per eV and atom and averaged over about 0.1 eV, is highest (1.24) at the upper end of that range. Within 1.5 eV of the Fermi level it is lowest (0.16) at +0.10 eV.", "The rest of the states lies in shells that aren't named, such as most elements' outer s, or in no orbital, as between the atoms. At the Fermi level it is so large that the named shells are a poor description. Most metals' empty p shells aren't projected on, so their neighbours' counts and shares take in part of that weight."]}, "run_times": {"this_property": ["Our DFT code, r²SCAN single point with density of states (4 atoms, 9×9×9 k-mesh, 4,624-point k-mesh for the density of states): 17 s on 4 vCPUs (AMD EPYC)."]}}